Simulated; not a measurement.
{"step": "ZrCp2Cl* → ZrCp2* + Cl*", "abbreviations": {"Cp": "cyclopentadienyl, C5H5"}, "face": "ZrSi₂(021)", "about": "Part of a network of reactions for the thermal atomic layer deposition of ZrSi2 on itself. The slab was cut from the crystal at rev-vdW-DF2's lattice (a = 3.698, b = 14.789, c = 3.674 Å), and is 8.9 Å thick, with its lowest 56% of atoms held and Si outermost. In rev-vdW-DF2 it had the lowest surface energy, by only 2.8%, of 36 endings of 9 low-index faces that aren't polar, each in its smallest cell, at chemical potentials midway between those of the film's equilibria with its two neighbouring solids. In rev-vdW-DF2's tests of this slab with Cl, CO and an adatom, a finer k-mesh than the energies' moved an energy of adsorption by up to 0.02 eV (1.3%), a wider cell (where the site was the same) by 0.03 eV (2.3%), and more held layers by 0.10 eV (7.1%), where the percentages are of those energies' mean size. By rev-vdW-DF2's static energies this ending would take up more Si even at the film's Si-poor limit, so a lone fragment here binds to a face that would probably be partly covered.", "method": "Plane-wave PAW DFT in our DFT code. rev-vdW-DF2 made the structures and vibrations, from starts that learned potentials proposed, and r²SCAN+rVV10, optB88-vdW and RPBE are single points on those structures. optB88-vdW is close kin to rev-vdW-DF2, so their agreement shows little, and RPBE has no dispersion, so it binds large fragments too weakly. A star marks what is adsorbed. Each fragment is alone in its cell on a clean face, where a film that grows is crowded and rough. Energies are electronic, with no zero-point energy unless they say so. The slab is Zr30Si60, with its lowest 50 atoms held, in a cell of 1.53 nm² by 27.5 Å, with a dipole correction. Its k-mesh is 2×2 shifted for structures and 2×2 shifted for energies, which are extrapolated from a Gaussian smearing of 0.2 eV. Each energy had a search for lower electronic states. rev-vdW-DF2's also tested for a magnet, and the other methods have spin only where it found one. Wavenumbers are with the slab held still, so by the reduced mass the stretch of a bond to one of its atoms is too low, by up to about half where that atom is much the lighter. Reactants and products are each at their lowest found, and apart, from runs that aren't among those timed here. Atoms count as bonded within 1.22 times the sum of their covalent radii plus 0.1 Å, and hollows of different stacking aren't told apart.", "search": "The learned potential PET-MAD began 18 scans and 40 guesses with the bonds half made, and refined the lowest, which it also tried at 24 other places. Another learned potential climbed from 32 copies of the lowest tops. DFT tried 4 of the lowest paths, and a lower one may exist. Moves between sites and conformers are taken to be faster than the step. One calculator jumped between all these structures, which is the likely cause of any warning on its trajectory's energy.", "known_errors": ["Against 15 barriers of small molecules on Ru, Rh, Ir and NiAl, derived from measurements (three are those of functionals that match molecular beams, one of them RPBE), the mean absolute error was 0.41 eV (46% of the mean size) in rev-vdW-DF2, 0.50 (55%) in r²SCAN+rVV10, 0.35 (39%) in optB88-vdW and 0.16 (18%) in RPBE. On average rev-vdW-DF2 put the 7 from the gas 0.56 eV (77%) too low, the 5 splittings on the surface 0.29 eV (31%) too low and the 3 recombinations 0.28 eV (22%) too high. In rev-vdW-DF2, 29 differences between them of over 0.2 eV (0.87 on average) were 58% off, and 86% had the right sign. So rev-vdW-DF2 missed our pass mark (0.2 eV and 25%, with differences under 50% off and 85% right in sign). RPBE met it. Trends between faces are barely tested. No measured case had a halogen, a precursor or a large ligand, or was on Mo or a silicide.", "In all 26 whole reactions that were checked against tabulated enthalpies (of metal halides, carbonyls and RuO₄), all four methods put the way from the gaseous precursor to the film too far uphill, by a mean 1.6 to 1.9 eV a molecule (47% to 57% of the mean size). Their spread doesn't show this error, and how it's shared among the steps is unknown.", "A random 162 steps were searched again on PET-MAD alone, about three times as hard and from another seed. In rev-vdW-DF2 its top was over 0.1 eV lower (about 14% of a typical barrier) in 24, and that much higher in 11. Only 10 of the lower ones were converged saddles that lead to the products, and those were at most 0.5 eV lower.", "As a test of the program alone, VASP made r²SCAN+rVV10 single points on the same structures for 1099 steps of smaller fragments without spin. Its barriers differed from our DFT code's by a mean 0.004 eV (0.6% of their mean size), and by at most 0.03."], "outcome": "The top is a saddle that was converged on DFT's forces, with a negative curvature along its mode. DFT relaxations from its two sides gave the structures before and after it. Those could stop at 0.05 eV/Å, so either may be a shelf and no true minimum.", "top_above_the_reactants_eV": {"rev-vdW-DF2": 0.71, "r²SCAN+rVV10": 0.76, "optB88-vdW": 0.73, "RPBE": 0.81, "range": "0.10 eV, 13% of their mean size (0.05 eV without RPBE)"}, "reaction_energy_eV": {"rev-vdW-DF2": -0.44, "r²SCAN+rVV10": -0.53, "optB88-vdW": -0.32, "RPBE": -0.3, "range": "0.23 eV, 58% of their mean size (0.21 eV without RPBE)", "signs": "agree"}, "rates": {"about": "By transition-state theory, at kT/h over the highest in free energy of the top and the two sides, with no tunnelling, diffusion or count of equivalent paths. Where two fragments meet, a constant is per site, and is to be multiplied by both coverages. The adsorbate's atoms vibrate harmonically on a rigid slab, with imaginary modes and those under 50 cm⁻¹ raised to that, which understates the entropy of what is loosely bound.", "°C": [200, 300, 400], "forward": {"rev-vdW-DF2_zero_point_change_to_the_top_eV": -0.01, "rev-vdW-DF2_prefactor_over_the_top_at_300_°C_per_s": "4.7e+12", "log10_rate_constant_per_s": {"rev-vdW-DF2": [5.2, 6.5, 7.5], "r²SCAN+rVV10": [4.7, 6.1, 7.1], "optB88-vdW": [5.0, 6.3, 7.3], "RPBE": [4.2, 5.7, 6.7], "range": [1.0, 0.8, 0.8], "range_without_RPBE": [0.5, 0.4, 0.4]}}, "backward": {"rev-vdW-DF2_zero_point_change_to_the_top_eV": 0.0, "rev-vdW-DF2_prefactor_over_the_top_at_300_°C_per_s": "9.3e+12", "log10_rate_constant_per_s": {"rev-vdW-DF2": [0.7, 2.9, 4.4], "r²SCAN+rVV10": [-0.8, 1.6, 3.3], "optB88-vdW": [1.7, 3.7, 5.1], "RPBE": [1.2, 3.3, 4.7], "range": [2.5, 2.1, 1.8], "range_without_RPBE": [2.5, 2.1, 1.8]}}}, "in_rev-vdW-DF2": {"apart": {"ZrCp2Cl*": "Zr to 1 Si; Cl to 1 Zr", "ZrCp2*": "Zr to 2 Si and 2 Zr", "Cl*": "Cl to 1 Si and 1 Zr"}, "along_the_path": {"before": {"eV_against_the_top_on_the_structures_mesh": -0.46, "parting_Zr1–Cl22_Å": 2.61, "bonded": "Zr to 2 Si; Cl to 1 Si"}, "top": {"eV_against_the_top_on_the_structures_mesh": 0.0, "parting_Zr1–Cl22_Å": 3.22, "bonded": "Zr to 2 Si and 1 Zr; Cl to 1 Zr"}, "after": {"eV_against_the_top_on_the_structures_mesh": -1.07, "parting_Zr1–Cl22_Å": 5.12, "bonded": "Zr to 2 Si and 2 Zr; Cl to 1 Si and 1 Zr"}}, "at_the_top": {"bonds_to_the_slab_Å": {"Zr1–Si(s)": [2.85, 2.9], "Zr1–Zr(s)": [3.58], "Cl22–Zr(s)": [2.76]}, "own_bonds_Å": {"Zr1–C2": 2.56, "Zr1–C4": 2.54, "C2–C4": 1.42, "Zr1–C6": 2.5, "C4–C6": 1.42, "Zr1–C8": 2.48, "C6–C8": 1.43, "Zr1–C10": 2.53, "C2–C10": 1.42, "C8–C10": 1.42, "Zr1–C12": 2.51, "Zr1–C14": 2.55, "C12–C14": 1.43, "Zr1–C16": 2.56, "C14–C16": 1.41, "Zr1–C18": 2.54, "C16–C18": 1.43, "Zr1–C20": 2.56, "C12–C20": 1.42, "C18–C20": 1.42}, "bader_charge_e": 0.19, "bader_charges_e": {"Zr1": 1.76, "C2": -0.15, "C4": -0.14, "C6": -0.14, "C8": -0.16, "C10": -0.14, "C12": -0.16, "C14": -0.15, "C16": -0.17, "C18": -0.16, "C20": -0.11, "Cl22": -0.69}, "work_function_eV": {"clean": 4.93, "with_it": 3.95}, "d_band_centre_of_the_bonded_atoms_when_clean_eV": 1.31, "largest_move_of_a_slab_atom_Å": 0.2, "wavenumbers_cm-1": "90i 47 51 53 69 72 97 106 110 138 173 186 250 254 272 297 313 329 584 591 592 601 786 787 793 797 805 818 826 827 829 831 886 887 894 910 996 1003 1004 1008 1040 1047 1054 1056 1124 1126 1238 1238 1352 1355 1359 1362 1417 1419 1422 1427 3047 3104 3128 3131 3133 3139 3142 3153 3157 3170", "structure_Å": "Zr1 0.00 0.00 2.19; C2 1.90 1.71 2.20; H3 2.36 2.11 1.30; C4 0.81 2.31 2.89; H5 0.28 3.20 2.58; C6 0.59 1.55 4.07; H7 -0.13 1.79 4.84; C8 1.53 0.47 4.09; H9 1.62 -0.28 4.87; C10 2.34 0.58 2.94; H11 3.16 -0.08 2.65; C12 -1.08 -1.64 3.76; H13 -0.42 -2.31 4.32; C14 -1.65 -1.92 2.48; H15 -1.49 -2.83 1.90; C16 -2.43 -0.81 2.10; H17 -3.04 -0.72 1.21; C18 -2.35 0.17 3.14; H19 -2.86 1.13 3.15; C20 -1.56 -0.38 4.18; H21 -1.37 0.08 5.14; Cl22 1.30 -2.93 1.82; Zr(s) -1.03 -0.95 -1.11; Si(s) -1.17 1.63 0.10; Si(s) 1.62 -0.75 -0.02; Zr(s) 1.75 -3.41 -0.86"}}, "notes": ["Whatever has over nine atoms other than H is in a wider cell than the rest. Each energy is taken against its own cell's clean slab."], "run_times": ["a search for a fragment's poses with the learned potential PET-MAD (112 atoms): 1,245 s on 16 vCPUs (Intel Xeon).", "a search for a step's saddles with the learned potential PET-MAD (112 atoms): 1,699 s on 16 vCPUs (Intel Xeon).", "rev-vdW-DF2 search for a saddle and its ends in our DFT code, with the learned potential PET-MAD choosing the steps, 2 runs (112 atoms): 517 to 5,336 s each on 16 vCPUs (AMD EPYC, Intel Xeon).", "rev-vdW-DF2 relaxation of a slab in our DFT code (90 atoms): 52 s on 16 vCPUs (AMD EPYC).", "rev-vdW-DF2 single point on a slab in our DFT code, with a search for lower electronic states, 3 runs (90 to 112 atoms): 38 to 407 s each on 16 vCPUs (AMD EPYC, Intel Xeon).", "r²SCAN+rVV10 single point on a slab in our DFT code, with a search for lower electronic states, 2 runs (90 to 112 atoms): 129 to 166 s each on 16 vCPUs (AMD EPYC).", "optB88-vdW single point on a slab in our DFT code, with a search for lower electronic states, 2 runs (90 to 112 atoms): 42 to 52 s each on 16 vCPUs (AMD EPYC, Intel Xeon).", "RPBE single point on a slab in our DFT code, with a search for lower electronic states, 2 runs (90 to 112 atoms): 39 to 40 s each on 16 vCPUs (AMD EPYC).", "searches for saddles and their ends with a learned potential, and not DFT (112 atoms): 23 s on one shared H100.", "rev-vdW-DF2 force constants of an adsorbate by finite differences in our DFT code, 4 runs (112 atoms): 916 to 2,362 s each on 16 vCPUs (AMD EPYC, Intel Xeon)."]}